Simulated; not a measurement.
{"material": "amorphous Zr₀.₆Al₀.₄O₁.₈ on monolayer WS₂", "family": "amorphous insulators on monolayer channels", "design": {"channel": "WS2", "host": "Zr", "guest": "Al", "share": 0.4, "nitrogen": 0}, "what": "one cell of amorphous Zr₀.₆Al₀.₄O₁.₈", "formula": "Al16Zr24O72", "method": "Quenched from the melt with the learned potential PET-MAD, which also gave the vibrations, and relaxed with its cell in r²SCAN (our DFT code). The gap with vibrations is from one snapshot, so its difference from the gap at rest is noisy. A gap is at Γ. It passes over one filled level for every 20 anions, and up to as many empty ones that are spread over fewer than ten atoms. The optical permittivity is from r²SCAN in VASP.", "check_against_measurements": {"summary": "This method failed its check, against 20 barriers for holes by photoemission on MoS₂ and WS₂ of one or more layers. A change of insulator was 1.31 eV off (root mean square), where 0.5 was allowed and predicting no change gives 1.28. The values were 1.0 eV off, and the worst, one each of TiO₂ and ZnO, 2.5 eV. Three changes of channel on silica were 0.95 eV off, against 0.57. Six conduction edges by internal photoemission were from 0.4 eV too low to 1.4 eV too high. These figures are from before hydrogen was tethered to the anions in the melt. The channel's gap, which the barrier for electrons subtracts, is unchecked, as are the density, the permittivity and the bonds.", "properties": {}}, "caveats": ["By our own rule, a cell is partly crystallised if its cations' strongest Bragg peak is over half a perfect crystal's. Glassy ones have 0.15 to 0.4 of it, and some lie between.", "The hybrid's gaps of these glasses can miss those of real films by about 2 eV either way. Silica's is 9.9 eV against a measured 8.9 (Afanas'ev and Stesmans, 2000)."], "quench_ps": 13.8, "partly_crystallised": false, "density_g_cm3": 4.326, "optical_permittivity_zz": 3.694, "gap_ev": {"r2scan": 4.375, "hse06": 5.471, "dielectric_dependent_pbe0": 6.443, "dielectric_dependent_pbe0_with_vibrations": 6.153}, "cations": {"Al": {"anions_around": 4.5, "median_bond_angstrom": 1.796}, "Zr": {"anions_around": 6.292, "median_bond_angstrom": 2.116}}, "largest_force_left_ev_angstrom": 0.031, "structure_from_learned_potential": {"lattice_angstrom": [[11.35, 0.0, 0.0], [0.0, 11.35, 0.0], [0.0, 0.0, 11.35]], "sites_fractional": [["Zr", 0.5337, 0.9888, 0.0834], ["Al", 0.9704, 0.0846, 0.8861], ["O", 0.4426, 0.8574, 0.176], ["Zr", 0.0473, 0.5368, 0.8651], ["O", 0.4949, 0.0932, 0.2355], ["O", 0.8838, 0.0596, 0.0166], ["Zr", 0.7937, 0.685, 0.6796], ["Zr", 0.2117, 0.9832, 0.0604], ["Zr", 0.5648, 0.4707, 0.862], ["O", 0.452, 0.8379, 0.4216], ["Zr", 0.2681, 0.395, 0.6634], ["O", 0.9704, 0.2147, 0.807], ["O", 0.8529, 0.8194, 0.6045], ["O", 0.5628, 0.6373, 0.8056], ["O", 0.522, 0.6494, 0.2413], ["O", 0.3678, 0.2683, 0.5866], ["O", 0.6572, 0.982, 0.9228], ["O", 0.7157, 0.4054, 0.8707], ["O", 0.7821, 0.5625, 0.5555], ["Zr", 0.781, 0.8366, 0.246], ["O", 0.4505, 0.0496, 0.533], ["O", 0.8153, 0.2612, 0.1054], ["O", 0.6051, 0.7618, 0.6185], ["Zr", 0.6504, 0.1754, 0.2943], ["O", 0.206, 0.8181, 0.1442], ["Zr", 0.5804, 0.9283, 0.5222], ["O", 0.6614, 0.8376, 0.105], ["O", 0.542, 0.2165, 0.7575], ["O", 0.3712, 0.0543, 0.0073], ["O", 0.8834, 0.7949, 0.078], ["O", 0.4344, 0.4134, 0.978], ["Zr", 0.2875, 0.0951, 0.5494], ["Zr", 0.8337, 0.3991, 0.5331], ["Al", 0.8414, 0.3195, 0.8358], ["O", 0.1085, 0.4172, 0.7378], ["O", 0.1891, 0.4432, 0.267], ["Zr", 0.466, 0.6154, 0.642], ["Zr", 0.3983, 0.244, 0.2825], ["O", 0.4814, 0.8435, 0.9496], ["Al", 0.7366, 0.1541, 0.0196], ["Al", 0.9449, 0.6623, 0.1253], ["Zr", 0.5056, 0.7146, 0.073], ["O", 0.7337, 0.7782, 0.8351], ["O", 0.7294, 0.2521, 0.5554], ["O", 0.8812, 0.9678, 0.28], ["O", 0.9857, 0.2964, 0.5299], ["Al", 0.9473, 0.9281, 0.6571], ["O", 0.1249, 0.0761, 0.9134], ["O", 0.4842, 0.5983, 0.4639], ["Zr", 0.2275, 0.8295, 0.7569], ["Al", 0.845, 0.5376, 0.2941], ["O", 0.2024, 0.8526, 0.9284], ["O", 0.5701, 0.2977, 0.1838], ["O", 0.556, 0.4453, 0.657], ["Al", 0.1668, 0.076, 0.3102], ["Al", 0.1814, 0.375, 0.1255], ["O", 0.0645, 0.6422, 0.0344], ["Al", 0.5413, 0.7141, 0.3801], ["Zr", 0.3104, 0.8548, 0.3023], ["O", 0.6856, 0.0451, 0.4415], ["Al", 0.9166, 0.3761, 0.084], ["O", 0.2147, 0.9753, 0.4288], ["O", 0.3018, 0.2461, 0.84], ["O", 0.3944, 0.776, 0.7106], ["O", 0.0384, 0.3124, 0.1583], ["O", 0.3431, 0.6408, 0.0291], ["O", 0.9358, 0.4513, 0.3806], ["O", 0.3061, 0.5574, 0.5843], ["O", 0.9307, 0.633, 0.7842], ["O", 0.5319, 0.2503, 0.4096], ["Zr", 0.5639, 0.8326, 0.7936], ["Al", 0.8143, 0.1266, 0.4921], ["O", 0.6058, 0.9865, 0.7043], ["O", 0.5956, 0.5588, 0.0434], ["O", 0.9173, 0.9543, 0.8158], ["O", 0.9393, 0.4047, 0.9361], ["O", 0.2757, 0.0087, 0.719], ["Zr", 0.9238, 0.1215, 0.2051], ["O", 0.8855, 0.5158, 0.1428], ["Al", 0.6291, 0.1057, 0.8189], ["Al", 0.2105, 0.131, 0.7947], ["O", 0.7044, 0.4835, 0.3139], ["Al", 0.3107, 0.5212, 0.9272], ["O", 0.6705, 0.8016, 0.3805], ["Al", 0.0238, 0.2888, 0.6812], ["O", 0.762, 0.1803, 0.8635], ["O", 0.2562, 0.1976, 0.3809], ["O", 0.0414, 0.1618, 0.3437], ["O", 0.1932, 0.4089, 0.4895], ["Zr", 0.4058, 0.2355, 0.9772], ["O", 0.9106, 0.0561, 0.5828], ["O", 0.8845, 0.6873, 0.2738], ["Zr", 0.5478, 0.2799, 0.5967], ["O", 0.284, 0.0195, 0.2241], ["O", 0.0819, 0.0507, 0.1637], ["O", 0.8835, 0.383, 0.6997], ["O", 0.088, 0.8609, 0.6682], ["Zr", 0.8083, 0.887, 0.9486], ["O", 0.5727, 0.1637, 0.9839], ["O", 0.2622, 0.6883, 0.3456], ["Al", 0.2018, 0.7192, 0.0165], ["O", 0.7013, 0.0674, 0.1525], ["O", 0.1894, 0.4445, 0.9886], ["Zr", 0.5713, 0.4732, 0.2037], ["O", 0.418, 0.4293, 0.295], ["O", 0.1596, 0.2009, 0.6612], ["O", 0.2996, 0.2671, 0.1256], ["Zr", 0.0784, 0.3364, 0.3751], ["O", 0.2017, 0.6389, 0.8546], ["O", 0.3743, 0.492, 0.7837], ["Zr", 0.3045, 0.5319, 0.3976], ["O", 0.8225, 0.1988, 0.3472]]}, "structure_after_r2scan": {"lattice_angstrom": [[11.548, -0.019, -0.229], [-0.019, 11.221, -0.076], [-0.229, -0.076, 11.181]], "sites_fractional": [["Zr", 0.5417, 0.987, 0.0876], ["Al", 0.9814, 0.0884, 0.8857], ["O", 0.4283, 0.86, 0.1715], ["Zr", 0.0435, 0.5392, 0.8652], ["O", 0.5113, 0.0761, 0.248], ["O", 0.8939, 0.0594, 0.0128], ["Zr", 0.7942, 0.6836, 0.665], ["Zr", 0.2188, 0.9935, 0.0657], ["Zr", 0.564, 0.477, 0.8689], ["O", 0.4531, 0.8337, 0.4213], ["Zr", 0.2679, 0.3983, 0.6669], ["O", 0.9683, 0.2158, 0.8041], ["O", 0.8625, 0.8148, 0.5939], ["O", 0.5604, 0.6438, 0.8118], ["O", 0.5143, 0.6413, 0.2416], ["O", 0.369, 0.2735, 0.589], ["O", 0.6795, 0.9777, 0.9237], ["O", 0.7124, 0.4082, 0.8677], ["O", 0.778, 0.5576, 0.537], ["Zr", 0.7755, 0.8346, 0.2563], ["O", 0.4488, 0.0527, 0.5259], ["O", 0.8152, 0.2584, 0.1053], ["O", 0.6056, 0.7599, 0.6165], ["Zr", 0.6529, 0.187, 0.2894], ["O", 0.2, 0.8286, 0.1495], ["Zr", 0.5799, 0.9306, 0.5181], ["O", 0.6458, 0.8352, 0.1277], ["O", 0.5477, 0.2167, 0.7484], ["O", 0.3774, 0.0601, 0.0188], ["O", 0.8693, 0.7927, 0.08], ["O", 0.4361, 0.4212, 0.9984], ["Zr", 0.2907, 0.0986, 0.5541], ["Zr", 0.835, 0.3929, 0.5257], ["Al", 0.8373, 0.3221, 0.8307], ["O", 0.1114, 0.4227, 0.7404], ["O", 0.1804, 0.4482, 0.2673], ["Zr", 0.4654, 0.6186, 0.6421], ["Zr", 0.3924, 0.2141, 0.2821], ["O", 0.4895, 0.8519, 0.9487], ["Al", 0.7444, 0.1438, 0.0139], ["Al", 0.9369, 0.6612, 0.127], ["Zr", 0.4996, 0.72, 0.0756], ["O", 0.7416, 0.7773, 0.823], ["O", 0.728, 0.25, 0.5561], ["O", 0.8852, 0.9634, 0.2848], ["O", 0.9894, 0.3015, 0.5313], ["Al", 0.959, 0.9241, 0.6491], ["O", 0.1335, 0.088, 0.9181], ["O", 0.4829, 0.5919, 0.4641], ["Zr", 0.2341, 0.8278, 0.758], ["Al", 0.8279, 0.5258, 0.2834], ["O", 0.2072, 0.8608, 0.9312], ["O", 0.5395, 0.2798, 0.1658], ["O", 0.5521, 0.452, 0.6626], ["Al", 0.1648, 0.0792, 0.3148], ["Al", 0.1795, 0.3719, 0.1269], ["O", 0.0569, 0.6513, 0.0372], ["Al", 0.5394, 0.7074, 0.3823], ["Zr", 0.3086, 0.8556, 0.3069], ["O", 0.6855, 0.0426, 0.436], ["Al", 0.9164, 0.3719, 0.082], ["O", 0.2148, 0.9749, 0.4297], ["O", 0.3148, 0.2514, 0.8471], ["O", 0.3979, 0.7826, 0.7107], ["O", 0.0389, 0.3086, 0.1558], ["O", 0.336, 0.6479, 0.0356], ["O", 0.9258, 0.4437, 0.3705], ["O", 0.3072, 0.5616, 0.587], ["O", 0.9286, 0.6352, 0.7786], ["O", 0.533, 0.2515, 0.4041], ["Zr", 0.5716, 0.8323, 0.7951], ["Al", 0.8114, 0.1219, 0.4932], ["O", 0.6065, 0.9864, 0.7024], ["O", 0.593, 0.5667, 0.0422], ["O", 0.9379, 0.9521, 0.8111], ["O", 0.9384, 0.4052, 0.934], ["O", 0.2798, 0.0133, 0.7242], ["Zr", 0.9241, 0.1152, 0.2093], ["O", 0.8816, 0.5132, 0.1361], ["Al", 0.6303, 0.1062, 0.8162], ["Al", 0.2199, 0.1374, 0.8009], ["O", 0.6933, 0.4533, 0.286], ["Al", 0.3078, 0.5227, 0.9355], ["O", 0.667, 0.7957, 0.3873], ["Al", 0.0262, 0.2936, 0.685], ["O", 0.7632, 0.1812, 0.859], ["O", 0.2515, 0.2034, 0.3884], ["O", 0.0401, 0.1618, 0.3485], ["O", 0.1905, 0.4136, 0.4923], ["Zr", 0.4171, 0.2375, 0.9906], ["O", 0.9142, 0.054, 0.5806], ["O", 0.8686, 0.6794, 0.2749], ["Zr", 0.5472, 0.2866, 0.5924], ["O", 0.2932, 0.0409, 0.2356], ["O", 0.0856, 0.0482, 0.1686], ["O", 0.8843, 0.3888, 0.6982], ["O", 0.0984, 0.8591, 0.6597], ["Zr", 0.8286, 0.8848, 0.9346], ["O", 0.5773, 0.1522, 0.9732], ["O", 0.2673, 0.6886, 0.3462], ["Al", 0.1953, 0.7257, 0.0195], ["O", 0.7092, 0.0692, 0.1526], ["O", 0.1875, 0.4478, 0.9923], ["Zr", 0.544, 0.4629, 0.1888], ["O", 0.4068, 0.4181, 0.2927], ["O", 0.1636, 0.2078, 0.6677], ["O", 0.2937, 0.2627, 0.1266], ["Zr", 0.0749, 0.3397, 0.375], ["O", 0.1954, 0.6445, 0.8577], ["O", 0.3734, 0.4947, 0.7948], ["Zr", 0.3033, 0.5269, 0.3954], ["O", 0.8232, 0.1987, 0.3516]]}, "run_times": ["r²SCAN and HSE06 on the channel in our DFT code, 2 runs (3 to 12 atoms): 22 to 28 s each on 16 vCPUs (AMD EPYC, Intel Xeon).", "melt, quench and vibrations of the glass with PET-MAD, 6 runs (112 atoms): 2,454 to 3,212 s each on 4 vCPUs (AMD EPYC).", "r²SCAN relaxation of the glass in our DFT code, 6 runs (112 atoms): 98 to 473 s each on 16 vCPUs (AMD EPYC, Intel Xeon).", "levels of the glass in our DFT code, once with HSE06 and twice with dielectric-dependent PBE0, 6 runs (112 atoms): 279 to 484 s each on 16 vCPUs (AMD EPYC, Intel Xeon).", "melt and quench of the film with PET-MAD, 16 runs (124 atoms): 737 to 2,290 s each on 4 vCPUs (AMD EPYC, Intel Xeon).", "relaxation of the sheet on the film with PET-MAD and D3, 16 runs (160 atoms): 264 to 735 s each on 4 vCPUs (AMD EPYC, Intel Xeon).", "r²SCAN+rVV10 relaxation of the stack in our DFT code, 16 runs (160 atoms): 63 to 152 s each on 16 vCPUs (AMD EPYC, Intel Xeon)."]}